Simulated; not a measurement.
{"formula": "Ga2GeO5", "space_group": "Cmcm", "property": "refractive index and optical absorption", "method": {"name": "r²SCAN by independent particles, moved to HSE06's gap, without excitons, local fields, phonons or spin–orbit coupling", "program": "dft", "known_error": "In our tests on 54 crystals with direct gaps over 1.2 eV, it missed the refractive index measured below the gap by 3% on average, while Abbe numbers were about a quarter too high, and absorption near the edge was often only half the measured."}, "notes": ["The remaining notes are on the crystal's structure and ground state.", "The gap in r²SCAN is typically 20 to 30% too narrow, by our tests."], "values": {"refractive_index_at_long_wavelengths": 1.84, "electronic_permittivity": 3.4, "refractive_index_at_589_nm": 1.87, "refractive_index_at_589_nm_by_polarisation": {"along a": 1.86, "along b": 1.87, "along c": 1.88}, "birefringence_at_long_wavelengths": 0.022, "birefringence_at_589_nm": 0.023, "abbe_number": 50, "onset_of_direct_absorption_at_1_per_μm_eV": 5.07, "onset_above_band_gap_eV": 0.52, "onset_of_direct_absorption_at_10_per_μm_eV": 5.86, "direct_absorption_at_589_nm_per_μm": 0, "efficiency_of_an_ideal_solar_cell_0.5_μm_thick_by_direct_absorption_percent": 0.0}, "structure": {"cell": {"a": 3.65, "b": 9.767, "c": 9.594}, "sites": [["Ga", "8f", 0, 0.133, 0.0678], ["Ge", "4c", 0, 0.8149, 0.25], ["O", "4c", 0, 0.2566, 0.25], ["O", "8f", 0, 0.0549, 0.6157], ["O", "8f", 0, 0.3112, 0.589]], "relaxed_in": "r²SCAN", "starting_structure": "a calculated one from the Alexandria database"}, "ground_state": {"method": "r²SCAN", "program": "dft", "energy_above_hull_meV_per_atom": 56, "magnetic_order": "none"}, "notes_on_the_results": {"notes": ["Every transition is moved up by 1.12 eV, which makes the least direct gap 4.76 eV, as in HSE06. The band gap in HSE06 is 4.55 eV, and without phonons nothing is absorbed between the two.", "The transition across r²SCAN's least direct gap, at Γ, is weak: its Kane energy 2|p|²/m is 0.06 eV, as a mean over polarisations (0.00 along a, 0.00 along b and 0.17 along c). The first transition at that point whose mean Kane energy is 1 eV or more lies 0.29 eV higher.", "Direct absorption that is under 1 per μm, but can still matter in a thick piece, begins at the least direct gap of 4.76 eV.", "Some polarisation reaches 1 per μm at 5.02 eV, and at 5.24 eV all of them do, a spread of 0.21 eV. By axis, it is first reached at 5.24 eV along a, 5.02 eV along b and 5.07 eV along c.", "The onsets share the error of HSE06's gap. In our tests on crystals other than halides to which it gave 4 to 6 eV, HSE06 missed 14 measured band gaps by 0.4 eV on average, nearly always too narrow, and 28 edges of absorption by as much, either way."]}, "run_times": {"this_property": ["HSE06 single point with band energies (16 atoms, 30 k-points, bands at 7 k-points): 22 s on 16 vCPUs (AMD EPYC).", "r²SCAN single point with independent-particle optics, 2 runs (16 atoms, 96 k-points): 18 s (1 k-point for the optics, 26 empty bands) and 3.0 min (41 empty bands) on 4 vCPUs (AMD EPYC).", "Together these used 19 vCPU-minutes."]}}